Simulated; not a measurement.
{"material": "amorphous B₆₀Si₄₀ oxynitride with 15% N", "nominal_atomic_percent": {"B": 23.24, "N": 9.19, "O": 52.07, "Si": 15.5}, "how_its_cells_were_made": "The learned potential PET-MAD-S 1.6 cooled 6 melts of about 98 atoms (starting temperature 4000 to 4500 K) at 110 to 120 K/ps, with its pressure corrected to DFT's, to 45% of their starting temperature, and then to 300 K in a few ps. VASP, in r²SCAN+rVV10 without spin, then relaxed each glass's atoms and volume at 0 K. Springs kept the hot anions from pairing. So fast a quench leaves more disorder than a real glass has, and the composition may really crystallise or unmix.", "cell": "Number 4 of 6. One cell's values scatter about the glass's.", "atoms_in_the_cell": {"B": 23, "N": 9, "O": 51, "Si": 15}, "structure": {"method": "A learned potential's quench, last relaxed in r²SCAN+rVV10 by our DFT code.", "cubic_cell_side_angstrom": 11.077, "positions_angstrom": {"B": [[3.56, 3.44, 6.65], [7.74, 9.19, 0.41], [3.62, 10.5, 10.56], [9.01, 0.32, 0.66], [0.78, 2.64, 2.28], [8.3, 6.85, 5.42], [2.44, 0.9, 1.27], [5.18, 9.65, 1.42], [7.28, 10.37, 2.37], [2.0, 4.25, 3.51], [8.58, 0.02, 4.1], [10.89, 0.29, 9.97], [5.26, 10.87, 5.74], [10.4, 4.31, 10.66], [7.18, 6.84, 1.08], [6.23, 6.1, 4.22], [1.47, 4.63, 5.94], [5.66, 9.18, 10.14], [7.93, 3.56, 6.8], [4.81, 7.25, 1.11], [4.42, 7.83, 8.2], [2.95, 2.23, 8.5], [2.56, 7.98, 4.46]], "N": [[8.13, 1.38, 3.78], [4.79, 9.89, 0.01], [7.69, 6.03, 4.38], [2.48, 9.39, 4.27], [1.58, 2.03, 1.21], [8.1, 10.41, 1.14], [10.87, 1.96, 3.16], [3.98, 0.32, 5.72], [0.98, 4.08, 2.47]], "O": [[2.84, 0.38, 0.07], [2.62, 7.1, 3.41], [2.21, 3.68, 6.58], [3.21, 10.22, 9.27], [5.56, 9.52, 5.99], [7.43, 4.37, 7.85], [2.49, 7.48, 5.74], [0.65, 4.01, 10.47], [7.02, 9.18, 10.33], [7.87, 10.06, 3.58], [10.09, 4.95, 0.73], [9.13, 1.58, 1.22], [0.44, 7.74, 7.42], [9.66, 6.79, 5.68], [5.53, 7.19, 4.65], [7.92, 7.99, 1.06], [6.41, 0.56, 5.56], [5.52, 5.09, 3.62], [0.44, 10.43, 2.84], [2.71, 2.68, 9.76], [5.19, 8.49, 9.08], [7.54, 7.68, 6.19], [8.7, 3.76, 2.88], [7.23, 3.05, 5.78], [0.52, 10.48, 9.16], [9.31, 3.48, 7.02], [9.65, 5.98, 8.17], [2.19, 1.19, 7.98], [4.98, 8.38, 1.9], [2.82, 0.25, 2.42], [5.59, 2.51, 3.85], [10.04, 5.98, 3.02], [0.57, 5.29, 6.7], [7.63, 5.76, 1.74], [3.96, 2.77, 7.76], [5.92, 10.45, 2.24], [9.42, 3.98, 9.77], [3.58, 6.71, 0.96], [4.43, 3.95, 5.74], [5.04, 7.25, 7.14], [3.03, 7.74, 8.3], [2.14, 8.89, 1.56], [3.25, 3.72, 3.35], [0.98, 6.56, 1.41], [9.79, 10.96, 10.65], [0.24, 1.57, 10.02], [9.8, 10.96, 4.7], [1.27, 0.53, 5.08], [5.91, 6.73, 0.52], [1.98, 9.82, 7.01], [1.58, 4.91, 4.62]], "Si": [[8.54, 5.37, 3.02], [2.58, 10.68, 5.44], [1.98, 9.97, 2.75], [0.02, 5.38, 1.94], [9.18, 2.23, 2.75], [10.59, 6.48, 6.95], [1.94, 10.77, 8.44], [2.33, 7.3, 1.82], [9.02, 4.5, 8.31], [4.68, 3.81, 4.14], [5.94, 7.99, 6.01], [0.07, 0.47, 3.99], [1.98, 8.09, 7.13], [6.8, 1.89, 4.74], [1.35, 2.57, 10.64]]}}, "density": {"method": "The volume that VASP's r²SCAN+rVV10 gave after the learned potential's quench.", "known_error": "It was 4% from the measured density (root mean square) in 45 oxide glasses and dense films.", "g_per_cm3": 1.97}, "thermal_conductivity": {"method": "Calculated by the harmonic theory of Allen and Feldman, in r²SCAN+rVV10 without spin, by our plane-wave PAW DFT code. That relaxed the cell's atoms again at its volume, to 0.003 eV/Å, and found its force constants by perturbation theory, at 500 eV and Γ. They were interpolated to 4×4×4 wavevectors, with the long-ranged forces of the Born charges. A mode's diffusivity sums its couplings to the others by the heat flux, and we gave that sum's delta function a Gaussian's standard deviation of 2 meV, which is four spacings of the lower half of the modes. The modes have Bose–Einstein statistics, and the structure is frozen at every temperature. Anharmonicity, the long free paths of sound waves, any electrons' heat and a film's interfaces are left out.", "known_error": "It usually reads low, and it failed its check on films. For about 55 bulk oxide glasses at room temperature, it gave a median 0.8 of the measured value, and 0.65 to 1.1 for eight in ten. About a quarter of those were measured as diffusivities, which we multiplied by our own heat capacities. For 19 oxide and nitride films the median was 0.8 too, but that range was 0.5 to 1.6, and it predicted the changes between one laboratory's films no better than assuming none. In–Zn and In–Ga–Zn oxides read 0.45 to 0.75, and no oxide of Hf or Zr could be checked. Other temperatures are nearly unchecked, and the cold values can be much lower still, as Si₃N₄'s was at 100 K.", "at_300_k_w_per_m_k": 0.697, "along_x_y_and_z_at_300_k_w_per_m_k": [0.831, 0.636, 0.625], "by_temperature_w_per_m_k": {"100 K": 0.334, "150 K": 0.463, "200 K": 0.561, "250 K": 0.636, "300 K": 0.697, "400 K": 0.789, "500 K": 0.853, "600 K": 0.898}}, "dielectric_response": {"method": "Perturbation theory in r²SCAN+rVV10 by our DFT code, on a shifted 2×2×2 mesh, with the ions' part from the harmonic modes at Γ. One soft mode can dominate that part in a cell.", "known_error": "These weren't themselves checked against measurements. In 356 oxide cells both constants were a median 2% above those of a method in VASP, whose static constant erred by about 25% against measured oxides. That one was 1.6 to 1.8 times too high for five of nine films with much La or Zr, and only 0.4 to 0.6 of the four highest measured constants, those of Nb₂O₅, SrTa₂O₆, LaLuO₃ and a bismuth borate.", "electronic_dielectric_constant": 2.24, "static_dielectric_constant": 3.75, "mean_born_charges_e": {"B": 2.17, "N": -1.89, "O": -1.58, "Si": 3.17}}, "run_times": ["r²SCAN+rVV10 relaxation, perturbation theory with a field and Allen–Feldman sums in our DFT code (98 atoms): 333 s on 16 vCPUs (AMD EPYC)."]}